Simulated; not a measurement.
{"property": "capture of carriers at a defect's level", "host": "wurtzite GaN", "formula": "GaN", "space_group": "P6_3mc", "defect": "P on a site of N next to an interstitial N", "symbol": "P_N–N_i", "level": "(+3/+2)", "series": ["Capture at the levels of P_N–N_i in wurtzite GaN", "Capture at the (+3/+2) level of P_N in wurtzite GaN, alone and with a neighbouring defect", "Capture at the (+3/+2) level of N_i in wurtzite GaN, alone and with a neighbouring defect"], "method": "Every value is calculated by DFT, and not measured, in our plane-wave PAW DFT code. Each is under its method's name: the screened hybrid HSE06; DD-r²SCAN, which is r²SCAN with a share of 1/ε∞ = 0.184 of unscreened exact exchange; the middle-range hybrid HISS; or plain r²SCAN, whose gap is too narrow. The cell has 156 sites, on r²SCAN's lattice, with one mean-value k-point and smooth cutoffs centred on 480 eV (HSE06 and HISS) and 510 eV (DD-r²SCAN and r²SCAN). Each charge's start came from a search of many sites, shapes and spins in r²SCAN and HSE06, on an earlier build, or from further HSE06 relaxations that bettered it. HSE06 relaxed those starts. To find two states that a downhill path joins, one charge's structure is then given the other charge and relaxed. Each method relaxed both states at those spins, and followed each along the line through the minima, with closed shells kept unpolarised. Lower electronic states were searched for at both minima's structures, and not at the other points. The points take a looser SCF tolerance than the default, which moved a test's energy by under 0.2 meV. Where the carrier leaves its orbital on the defect, the difference of the two curves is extended as a straight line. Levels have Kumagai and Oba's correction (Phys. Rev. B 89, 195205), and count from that method's own band edges. The ions beyond the cell are added, as a second vibration that a point charge displaces, to the relaxation energies, Huang–Rhys factors, light, barriers and cross-sections. Cross-sections follow Alkauskas, Yan and Van de Walle (Phys. Rev. B 90, 075202), on each method's anharmonic curves. All take HSE06's electron–phonon coupling with the bands within 26 meV of the edge, uncorrected for the cell's charge, and a point charge's Sommerfeld factor at HSE06's harmonic mean mass. That analysis is by our own code. There is no spin–orbit coupling, dispersion term, vibrational entropy or narrowing of the gap by vibrations.", "lab_check": {"result": "This kind missed most of the marks that were set before it was compared with measurements. Only its levels passed. The figures are HSE06's, mostly for Si, Ge and GaN, and no gate oxide or silicon nitride was checked.", "levels": "Passed in HSE06 and DD-r²SCAN, and missed in the other two. 55 of 57 were found, and missed by 0.13 eV on average (10% of the gap), and by up to 0.67. DD-r²SCAN's missed by 0.13, HISS's by 0.18 and r²SCAN's by 0.28. Differences within a host missed by 0.14 eV, which is 90% of their mean size, though those over 0.2 eV had the right sign in 93% of pairs. The only three in oxides (Ga₂O₃ and ZnO) were all about 0.4 eV too shallow (34 to 71% of their depth). HSE06's gaps of GaN and AlN are 8% too narrow, and the other hybrids' 5 to 16% too wide. Oxides' gaps may be further off.", "relaxation_energies": "Missed. 20 were too large by 0.17 eV on average (53% of the measured mean), as an offset and not a factor, and the other hybrids' were larger still. In GaN about 0.07 eV of that comes from how the measured ones are defined. Changes within a host were good to 28%, and those over 0.1 eV had the right sign in 96% of pairs. Ten phonon energies were 37% too low, largely as they leave out the ions beyond the cell.", "light": "Missed. All 16 energies were too low, by 0.45 eV on average (17%; DD-r²SCAN's missed by 12% and HISS's by 11%) and by up to 1.3 in ZnO, though changes over 0.2 eV within a host all had the right sign. Ten widths in GaN were within 11% on average, but their order was unreliable.", "cross_sections": "Missed badly. 30 of 44 got a value. The 16 that release under three times their relaxation energy were off by a median factor of 10, and by up to 10⁵. The other 14 were off by a median factor of about 6,000, and by up to 10¹⁰ or more, nearly all too low, as were all 7 at attractive centres.", "barriers": "Missed. The cross-sections' own had a value for only 11, which missed by 0.02 eV on average, or as much as their size. Of the 16 classical barriers on the curves, 8 were under 0.1 eV, and the rest were 0.12 to 2.3 eV. So a high barrier or a small cross-section here doesn't show that the real capture is slow."}, "known_error": "A random sample, of 69 levels of 25 defects, was repeated in HSE06 in a cell about twice as large, at one k-point. In gaps over 2 eV the levels moved by 0.3% of the gap on average, the relaxation energies by 1.5% of their mean and the barriers by 5% of theirs. In narrower gaps those were 1.3%, 7% and 27%, the last mostly in a few cases. Cross-sections typically moved under twofold, but at worst by over 10⁵ (in Ge). By the later, fuller set of those repeats, about one in nine distances between the minima, and one in seven Huang–Rhys factors, moved by 10% or more. Searching 26 crossings in all coordinates changed their barriers by about 20% of their mean, and lowered 5 by over 0.1 eV. In a small cell, VASP's HSE06 repeated 172 sums of the two relaxation energies to 0.3% of their mean in the wider gaps, and to 0.5% in the narrower. In one more it ended in another electronic state, and was 55% higher. A barrier that rests on an extended curve is rough. Searching 61 defects again, with three times the random moves, found a lower state at 7 of their 183 stable charges (4%).", "definitions": "Q is the mass-weighted distance along the straight line from the higher charge's minimum (x = 0) to the lower's (x = 1). A charge's relaxation energy is its energy at the other's structure above its own minimum. Its phonon energy is from the cell's curvature along Q about that minimum, and its Huang–Rhys factor counts the phonons in its relaxation. A barrier on the curves is the least classical energy at which the two states meet, with the carrier at its band's edge. Tunnelling or a crossing off the line can make a real activation energy far lower, and a repulsive centre's field adds to it. Marcus's is (released − λ)²/4λ, for the mean relaxation energy λ, where the two are within twofold. A capture is inverted if it releases more than the final charge's relaxation energy. Light's energies are vertical ones, between the level and that band's edge. They're given where they lie in the gap and both charges keep the carrier on the defect, and don't show that it glows. A width is at half height, for a Gaussian. It takes one vibration along the line for all those in the cell, and so is narrower than they would give wherever soft and stiff ones both take part. A cross-section is for direct capture by many phonons alone, into one final structure, and is the coefficient over √(3kT/m), with the density-of-states mass. It leaves out capture through excited or hydrogen-like states, other vibrations, Auger capture and light, so a real one can be far larger. The carrier is taken to be in its band, though many oxides trap holes by themselves. A host's atom between the sites, with an empty site beside it, has sometimes just swung aside by about 1 Å, with its bonds whole. A small v is a vacancy.", "notes_with_values_in_HSE06_unless_they_name_another_method": ["Some of these results are doubtful; see the notes after them."], "band_gap_eV": {"HSE06": 3.21, "DD-r²SCAN": 3.69, "HISS": 4.06, "r²SCAN": 2.36}, "level_above_valence_band_eV": {"HSE06": 1.91, "DD-r²SCAN": 2.01, "HISS": 2.26, "r²SCAN": 1.16}, "distance_between_the_minima_u½Å": {"HSE06": 8.06, "DD-r²SCAN": 8.0, "HISS": 7.7, "r²SCAN": 8.41}, "longest_move_of_an_atom_Å": {"HSE06": 0.81, "DD-r²SCAN": 0.81, "HISS": 0.79, "r²SCAN": 0.83}, "part_of_each_relaxation_energy_from_ions_beyond_the_cell_eV": 0.14, "states": [{"charge": 3, "net_spin_μB": 0, "structure_in_HSE06": "One P lies between the sites, with 3 N at 1.67 to 1.73 Å and 6 Ga at 2.38 to 2.59 Å. Of the host's other atoms, these have drawn apart: Ga–N from 1.95 to 2.79 Å.", "relaxation_energy_eV": {"HSE06": 1.75, "DD-r²SCAN": 1.72, "HISS": 1.96, "r²SCAN": 1.43}, "phonon_energy_meV": {"HSE06": 40, "DD-r²SCAN": 41, "HISS": 46, "r²SCAN": 36}, "Huang_Rhys_factor": {"HSE06": 42.0, "DD-r²SCAN": 40.0, "HISS": 41.0, "r²SCAN": 37.0}}, {"charge": 2, "net_spin_μB": 1, "structure_in_HSE06": "One P lies between the sites, with 2 N at 1.58 to 1.73 Å and 3 Ga at 2.26 to 2.44 Å. Of the host's other atoms, these have drawn apart: Ga–N from 1.95 to 3.01 Å, Ga–N from 1.95 to 2.92 Å and N–Ga from 1.95 to 2.93 Å.", "relaxation_is_a_rough_one_from_an_extended_curve_in": "HSE06, DD-r²SCAN, HISS and r²SCAN", "relaxation_energy_eV": {"HSE06": 2.87, "DD-r²SCAN": 3.04, "HISS": 3.36, "r²SCAN": 2.76}, "phonon_energy_meV": {"HSE06": 29, "DD-r²SCAN": 30, "HISS": 34, "r²SCAN": 27}, "Huang_Rhys_factor": {"HSE06": 97.0, "DD-r²SCAN": 98.0, "HISS": 96.0, "r²SCAN": 98.0}}], "electron_capture": {"reaction": "P_N–N_i(+3) + e⁻ → P_N–N_i(+2)", "centre": "attractive", "energy_released_eV": {"HSE06": 1.31, "DD-r²SCAN": 1.68, "HISS": 1.8, "r²SCAN": 1.2}, "barrier_rests_on_an_extended_curve_in": "HSE06, DD-r²SCAN, HISS and r²SCAN", "barrier_on_the_curves_eV": {"DD-r²SCAN": "0.3 to 0.4, by where the extension begins"}, "Marcus's_barrier_eV": {"HSE06": 0.11, "DD-r²SCAN": 0.05, "HISS": 0.07, "r²SCAN": 0.1}, "absorbed_light_that_frees_the_carrier_eV": {"HSE06": 3.06, "DD-r²SCAN": 3.4, "HISS": 3.76}, "doubts_on_the_cross_section": "An attractive centre often captures much faster through its hydrogen-like states.", "direct_multiphonon_cross_section_at_300_K_cm²": {"HSE06": 8.4e-22, "HISS": 3.6e-21, "r²SCAN": 5.8e-22}, "its_range_among_the_hybrids_in_decades": 0.6, "in_HSE06": {"coupling_eV_per_u½Å": 0.015, "coupling_taken_at": "P_N–N_i(+2)", "Sommerfeld_factor_at_300_K": 22.0, "coefficient_at_300_K_cm³_per_s": 2.2e-14, "cross_section_cm²": {"150 K": "under 1e-24", "450 K": 2.5e-19}, "its_activation_energy_near_300_K_eV": 0.44}}, "hole_capture": {"reaction": "P_N–N_i(+2) + h⁺ → P_N–N_i(+3)", "centre": "repulsive", "energy_released_eV": {"HSE06": 1.91, "DD-r²SCAN": 2.01, "HISS": 2.26, "r²SCAN": 1.16}, "barrier_on_the_curves_eV": {"HSE06": 0.02, "DD-r²SCAN": 0.09, "HISS": 0.09, "r²SCAN": 0.07}, "Marcus's_barrier_eV": {"HSE06": 0.02, "DD-r²SCAN": 0.01, "HISS": 0.02, "r²SCAN": 0.1}, "emitted_light_eV": {"HSE06": 0.15, "DD-r²SCAN": 0.29, "HISS": 0.3}, "no_cross_section": "No usable electron–phonon coupling was obtained."}, "agreement_between_methods": {"the_level_lies": {"in the gap's upper half": "HSE06, DD-r²SCAN and HISS", "in the gap's lower half": "r²SCAN"}, "the_lower_barrier_on_the_curves_is": {"the hole's": "HSE06, HISS and r²SCAN"}, "the_electron's_capture_is": {"not inverted": "HSE06, DD-r²SCAN, HISS and r²SCAN"}, "the_hole's_capture_is": {"inverted": "HSE06, DD-r²SCAN and HISS", "not inverted": "r²SCAN"}, "range_of_λ_among_the_hybrids_as_percent_of_its_mean": 14}, "atoms_in_HSE06": {"orbital_that_takes_the_carrier": "By Löwdin's projections at x = 0.43 and one k-point, which can make like atoms differ, it has 29% on P1 (mostly p), 19% on N1 (mostly p), 16% on N3 (mostly p) and 7% on Ga3 (mostly p), and 3% on the half of the atoms that is furthest from the defect.", "bonds_and_near_distances_that_change_most_Å_from_+3_to_+2": ["Ga3–N1 2.018 → 3.014", "N3–P1 1.730 → 2.666", "N3–Ga7 2.390 → 1.898", "Ga4–P1 2.581 → 2.986", "Ga5–P1 2.585 → 2.905", "Ga6–P1 2.592 → 2.902"], "columns": "atom | place at x = 0, in Å from the defect's middle | move to x = 1, in Å | moments at x = 0 and 1, in μB | Bader charges likewise", "nearest_atoms": ["P1 | 0.00 0.00 0.00 | 0.01 -0.62 0.22 | 0.00 0.23 | 2.07 1.39", "N1 | 0.00 -1.40 0.92 | 0.65 -0.48 0.00 | 0.00 0.31 | -1.95 -1.85", "N2 | 1.35 0.95 0.49 | -0.24 -0.25 -0.05 | 0.00 0.02 | -1.90 -1.86", "N3 | -1.36 0.95 0.49 | -0.41 0.39 0.02 | 0.00 0.06 | -1.90 -1.66", "Ga1 | 0.00 -1.48 -1.87 | -0.04 -0.05 -0.03 | 0.00 0.06 | 1.64 1.58", "Ga2 | 1.84 -0.78 1.47 | 0.24 0.02 0.03 | 0.00 0.01 | 1.68 1.67", "Ga3 | -1.84 -0.78 1.47 | -0.12 0.36 -0.16 | 0.00 0.08 | 1.68 1.53", "Ga4 | -1.62 1.18 -1.63 | -0.03 0.04 0.17 | 0.00 0.01 | 1.69 1.69", "Ga5 | 1.63 1.18 -1.62 | -0.07 -0.05 0.11 | 0.00 0.01 | 1.69 1.69", "Ga6 | 0.00 2.23 1.32 | -0.13 -0.12 -0.11 | 0.00 0.01 | 1.69 1.70", "Ga7 | -3.30 2.15 1.22 | -0.02 0.06 -0.03 | 0.00 0.01 | 1.66 1.69"]}, "curves_in_HSE06": {"columns": "x | Q in u½Å | the cell's energy in eV above its own minimum, of P_N–N_i(+3) | of P_N–N_i(+2). Brackets mark a point that the curve leaves out, as one charge's electrons are changing their state there or before it, and a dash one that wasn't obtained.", "points": ["-0.36 | -2.93 | 2.633 | (3.768)", "-0.28 | -2.28 | 1.433 | (2.569)", "-0.20 | -1.60 | 0.625 | (1.761)", "-0.14 | -1.09 | 0.264 | (1.398)", "0.00 | 0.00 | 0.000 | (1.126)", "0.14 | 1.15 | 0.182 | (1.288)", "0.29 | 2.30 | 0.546 | (1.595)", "0.43 | 3.45 | 0.904 | 1.316", "0.57 | 4.60 | 1.163 | 0.846", "0.71 | 5.75 | 1.315 | 0.423", "0.86 | 6.91 | 1.428 | 0.118", "1.00 | 8.06 | 1.611 | 0.000", "1.16 | 9.34 | 2.026 | 0.179", "1.29 | 10.38 | 2.604 | 0.622", "1.42 | 11.46 | 3.502 | 1.421", "1.56 | 12.54 | 4.770 | 2.621"]}, "host_crystal": {"primitive_cell_Å": ["3.1839 0.0000 0.0000", "-1.5920 2.7574 0.0000", "0.0000 0.0000 5.1846"], "supercell_matrix": [[3, -1, 1], [-2, -3, 2], [1, -2, -2]], "nearest_image_Å": 12.6, "means_over_directions_in_r²SCAN": {"optical_permittivity": 5.43, "static_permittivity": 9.95, "mean_longitudinal_optical_phonon_meV": 91}, "masses_of_one_band_and_valley_in_HSE06": {"electron": {"density_of_states": 0.2, "harmonic_mean": 0.2}, "hole": {"density_of_states": 1.4, "harmonic_mean": 0.51}}}, "notes_on_the_results": {"notes_with_values_in_HSE06_unless_they_name_another_method": ["In P_N–N_i(+3), P has left its site.", "In P_N–N_i(+2), P has left its site.", "P_N–N_i(+2) is never the lowest charge if another defect of the same atoms counts at +3 (a negative U), by at least 0.36 eV: +3 and +1 are equal at 1.54 eV from the valence band's edge.", "In HSE06, DD-r²SCAN, HISS and r²SCAN an atom moves by over 0.6 Å, so one straight vibration describes the change only roughly.", "In HISS the carrier changes its orbital on the defect between the minima. The curves keep to one orbital, so barriers beyond that change are less sure."]}, "run_times": ["HSE06 relaxation and search for lower electronic states in our DFT code, 3 runs (157 atoms): 19 to 38 s each on one H100.", "HSE06 in our DFT code: both charges' relaxations, the points of both curves, and the searches for lower electronic states (157 atoms): 203 s on one H100.", "HSE06 relaxation of the perfect supercell, and band edges in the primitive cell, in our DFT code (156 atoms): 19 s on one H200.", "HSE06 electron–phonon couplings with the band edges in our DFT code (157 atoms): 110 s on one H100.", "DD-r²SCAN in our DFT code: both charges' relaxations, the points of both curves, and the searches for lower electronic states (157 atoms): 245 s on one H100.", "DD-r²SCAN relaxation of the perfect supercell, and band edges in the primitive cell, in our DFT code (156 atoms): 17 s on one H200.", "HISS in our DFT code: both charges' relaxations, the points of both curves, and the searches for lower electronic states (157 atoms): 250 s on one H100.", "HISS relaxation of the perfect supercell, and band edges in the primitive cell, in our DFT code (156 atoms): 28 s on one H200.", "r²SCAN in our DFT code: both charges' relaxations, the points of both curves, and the searches for lower electronic states (157 atoms): 1,033 s on 32 vCPUs (AMD EPYC 9755).", "r²SCAN relaxation of the perfect supercell, and band edges in the primitive cell, in our DFT code (156 atoms): 12 s on one H200."]}